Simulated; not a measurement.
{"formula": "NiPtSn", "space_group": "P2_1/m", "property": "magnetic ground state among collinear orders", "method": {"name": "r²SCAN", "program": "dft", "known_error": "On metals of V to Ni other than oxides and halides in our tests, it told rightly whether a magnet has a net moment or is an antiferromagnet in 82 of 96, made strong magnets' net moments 14% too large on average, and gave moments to 13 of 22 that have no magnetic order. Its competing phases and elements may have used any of our builds. Put on one zero, their energies agreed within 0.13 meV per atom in nine of ten, but about one magnetic run in fifty ended in another state."}, "notes": ["The moments are spins alone, and a site's is that within a sphere whose radius is about 0.4 of its atom's shortest bond.", "The values with spin–orbit coupling rest on a further run, with no atom moved and the spins started along c. All the others leave it out."], "caution": "Some of these results are doubtful; see the notes after them.", "values": {"magnetic_order": "ferromagnetic", "kind_of_order_is_decided_in_this_method": false, "net_moment_μB_per_formula_unit": 0.05, "magnetisation_T": 0.013, "site_moments_μB": {"Ni": 0.06}, "spin_polarisation_at_fermi_level_percent": -7, "with_spin_orbit": {"net_spin_moment_μB_per_formula_unit": 0.1}, "without_it_on_the_same_k_points": {"net_spin_moment_μB_per_formula_unit": 0.1}}, "structure": {"cell": {"a": 4.014, "b": 3.818, "c": 6.221, "beta": 100.83}, "sites": [["Ni", "2e", 0.2452, 0.25, 0.4935], ["Pt", "2e", 0.8333, 0.25, 0.8278], ["Sn", "2e", 0.6693, 0.25, 0.2251]], "relaxed_in": "r²SCAN", "starting_structure": "a calculated one from the Alexandria database"}, "ground_state": {"method": "r²SCAN", "program": "dft", "energy_above_hull_meV_per_atom": 108}, "notes_on_the_results": {"notes": ["The polarisation is averaged over about 0.1 eV, and is negative since it favours the minority spin.", "The magnetic order is undecided, since a rougher run with opposed spins, which are slight within the atomic spheres, ended near or below parallel spins and wasn't followed up. The values are for the lowest of the other states. DFT often gives a metal weak moments that the real one lacks, so this one's may not be real.", "No state is clearly lower than this one, of those found from seven collinear starts. One rougher run, whose opposed spins are slight within the atomic spheres, ended 0.7 meV per Ni above parallel spins, and isn't counted among the other states.", "Its states at the Fermi level have no value with spin–orbit coupling, since the ground state and the further runs with it and without it don't all have the same net moment, which may or may not be the coupling's doing."]}}